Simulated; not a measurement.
{"formula": "PbTiO3", "space_group": "P4mm", "property": "point defect", "of": {"defect": "interstitial Pb"}, "method": {"name": "HSE06 supercell at one k-point, with the atoms relaxed from where r²SCAN left them after a search in PBEsol, and corrected for its size, with r²SCAN's changes of energy in a larger supercell of 125 atoms", "program": "VASP 6.6.1, with our DFT code for the band gap and the permittivities, and pydefect 0.10.1 for the correction", "known_error": "This sort of defect wasn't checked systematically, but donors' levels deeper than 0.1 eV were 0.3 eV from measured ones on average, and anion vacancies' 0.5 eV; those tests had no larger supercell and no relaxation in the hybrid."}, "notes": ["Charges from +4 to 0 were calculated, in a supercell of 60 atoms whose images lie 9.7 Å apart. There, at one mean-value k-point, away from Γ, VASP relaxed 18 defect structures with PBEsol, and then, with r²SCAN, the best at each charge that the defect held. A relaxation stops, often at its first step in the second functional, once it is predicted to gain under 4 meV more in the first or 8 meV in the second, and that gain is counted. One that runs out of steps may have up to 50 meV left. The size correction (after Kumagai and Oba) uses a static permittivity of 17 to 52 by axis.", "Each charge's spin was chosen in PBEsol, at a k-point that splits degenerate levels, so a higher one may be the true one. Only its likeliest places were calculated, so a lower one may have been missed. Only the nearest neighbours are listed, so longer bonds may be left out.", "In such a compound of Pb and Ti, HSE06's gap may be too wide as well as too narrow, and the levels' depths err with it.", "The remaining notes are on the crystal's structure and ground state.", "The gap in r²SCAN is typically 20 to 30% too narrow, by our tests."], "caution": "Some of these results are doubtful; see the notes after them.", "structure": {"cell": {"a": 3.842, "c": 4.486}, "sites": [["Pb", "1a", 0, 0, 0], ["Ti", "1b", 0.5, 0.5, 0.4515], ["O", "1b", 0.5, 0.5, 0.8397], ["O", "2c", 0.5, 0, 0.3486]], "relaxed_in": "r²SCAN", "starting_structure": "a measured one from the Crystallography Open Database"}, "values": {"host_band_gap_eV": 3.12, "stable_charges": [4, 3, 2, 1, 0], "further_charges_may_be_stable": true, "transition_levels": [{"charges": "+4/+3", "above_valence_band_eV": 1.12, "below_conduction_band_eV": 2.0}, {"charges": "+3/+2", "above_valence_band_eV": 1.37, "below_conduction_band_eV": 1.76}, {"charges": "+2/+1", "above_valence_band_eV": null, "below_conduction_band_eV": null}, {"charges": "+1/0", "above_valence_band_eV": null, "below_conduction_band_eV": null}], "capture_of_a_carrier": {"charge_before": 3, "captures": "electron", "zero_phonon_line_eV": 1.76, "relaxation_energy_eV": 0.48, "mean_phonon_energy_meV": null, "huang_rhys_factor": null, "classical_barrier_to_nonradiative_capture_eV": null, "emission_peak_if_radiative_eV": 1.28, "emission_width_at_300_K_eV": 0.5}}, "ground_state": {"method": "r²SCAN", "program": "our DFT code", "energy_above_hull_meV_per_atom": 0, "magnetic_order": "none"}, "notes_on_the_results": {"notes": ["VASP then relaxed the perfect cell and five of the defect's structures in HSE06, on the same lattice. The perfect cell's atoms moved by up to 0.03 Å, which gained 0.11 eV, and the defect's structures were given the same moves beforehand. The valence-band top is the perfect cell's highest level, moved by r²SCAN's step from its k-point to the true top. The gap of 3.12 eV is HSE06's by our DFT code on r²SCAN's structure, plus the 0.06 eV by which relaxing widened it at the cell's k-point. These values leave out spin–orbit coupling, which narrows the ground state's gap by 0.02 eV.", "A carrier that is widely spread in r²SCAN isn't shown to be localised in the hybrid. In so small a cell its exchange with itself and the size correction then make its level too deep, so that isn't settled.", "With r²SCAN, VASP also relaxed the states that are stable or nearly so in a larger supercell, of 125 atoms whose images lie 12.4 Å apart, and corrected them likewise. That changed their energies by −0.02 eV at +4, −0.13 eV at +3, +0.02 eV at +2, −0.12 eV at +1 and −0.20 eV at 0. HSE06 wasn't run in that cell, and its energies at those charges are given the same changes. A still larger cell might move a level by up to as much again, either way.", "As the Fermi level rises through the gap, the defect's charge goes from +4 to +3, then +2, then +1, then 0. (+4/+3) lies 1.12 eV above the valence-band top and 2.00 eV below the conduction-band bottom. (+3/+2) lies 1.37 eV above the valence-band top and 1.76 eV below the conduction-band bottom. (+2/+1) isn't settled, and came out 2.23 eV above the valence-band top and 0.89 eV below the conduction-band bottom. (+1/0) isn't settled, and came out 2.26 eV above the valence-band top and 0.86 eV below the conduction-band bottom. No negative state was found to be stable in the gap.", "Counting from the valence-band top, the study from r²SCAN's energies, in HSE06's gap of 3.06 eV on r²SCAN's structure, has (+4/+3) at 0.93 eV; (+3/+2) at 1.13 eV; (+2/+1) at 2.67 eV; (+1/0) at 2.76 eV.", "At a charge of +2, it has 4 O at 2.32 to 2.74 Å and 1 Pb at 2.81 Å, and 2 Pb atoms have moved 1.0 to 1.1 Å away from it. At a charge of +1, with one unpaired electron and 63% of the atoms' spin on four Pb, it has 4 O at 2.32 to 2.52 Å and 1 Pb at 2.79 Å, and one Pb atom has moved 1.5 Å away from it. At a charge of +3, with one unpaired electron and 40% of the atoms' spin on two Pb, it has 4 O at 2.26 to 2.31 Å and 1 Pb at 2.69 Å, and one Pb atom has moved 0.9 Å away from it. At a charge of 0, it has 4 O at 2.35 to 2.66 Å and 1 Pb at 2.80 Å, and one Pb atom has moved 1.5 Å away from it. At a charge of +4, it has 4 O at 2.17 to 2.21 Å and 1 Pb at 2.63 Å, and one Pb atom has moved 0.8 Å away from it.", "The defect's own relaxation in HSE06 gained 0.06 eV at +4, 0.02 eV at +3, 0.03 eV at +2, 0.03 eV at +1 and 0.03 eV at 0.", "At a charge of +3 the defect can capture an electron from the conduction-band bottom, which frees 1.76 eV. The atoms then rearrange, by 47.4 amu^½ Å in mass-weighted distance, and give 0.48 eV to phonons, so the emission peaks at 1.28 eV. Of that relaxation, 0.29 eV is the correction for the cell's size, mostly for the ions' polarisation beyond it. The motion and its forces are only those within the cell. An atom moves by 1.5 Å or more, so that distance is too long if a like site lies nearer. By the forces that set off that motion, the phonons' mean energy is 88 meV, and so the Huang–Rhys factor is 5.4. That makes the band 0.49 eV wide at half its height in the cold, and 0.50 eV at 300 K. The two states' parabolas cross 0.84 eV up, which is the classical barrier to capture without light. Any error in HSE06's gap passes into these energies. One pair of parabolas doesn't describe so long a move, so the phonons' energy, the Huang–Rhys factor and the barrier can't be trusted. In our one test, HSE06 put the emission of C in GaN 0.6 eV too low.", "No run was made at a negative charge, since the search stops where PBEsol shows no level of the defect's own for more electrons, so such a state isn't ruled out.", "The remaining notes are on the crystal's structure and ground state.", "Its cell's c ends 8% longer than in the measured structure from which it began, which is beyond the usual error."]}, "run_times": {"this_property": ["Our DFT code, r²SCAN single point, 2 runs (5 atoms): 3 s (150 k-points) and 5 s (588 k-points) on 4 vCPUs (AMD EPYC).", "Our DFT code, HSE06 single point with band energies (5 atoms, 180 k-points, bands at 2 k-points): 19 s on 16 vCPUs (AMD EPYC).", "Our DFT code, r²SCAN single point with band energies (5 atoms, 256 k-points, bands at 4 k-points): 7 s on 4 vCPUs (Intel Xeon).", "Our DFT code, r²SCAN DFPT Γ-point phonons, permittivity and Born charges with their ground state (5 atoms, 150 k-points, further k-points of its own for the field's response): 19 s on 4 vCPUs (Intel Xeon 6975P-C).", "pydefect, finite-size charge corrections, 28 runs: 2 to 3 s each on 4 vCPUs, summing to 68 s.", "Its runs, timed or not, include those on the perfect crystal, and the semilocal search for the defect's structures."]}}